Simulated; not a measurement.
{"formula": "TiNbV", "space_group": "P4/nmm", "property": "electric field gradients and quadrupole couplings", "method": {"name": "r²SCAN", "program": "dft", "known_error": "In our tests on 74 crystals, none a known magnet or with a U, 83 quadrupole couplings lay typically 10% from the measured ones, but small ones can be far off, and in four salts with nearly degenerate d orbitals Fe's Mössbauer splittings were mostly 1.6 to 3 times too large."}, "notes": ["The gradients are for atoms at rest. Vzz is the tensor's principal value of largest size. A coupling is the size of eQVzz/h, for the isotope's tabulated quadrupole moment Q (Stone, IAEA, INDC(NDS)-0833, 2021).", "The gradients are those of the magnetic state, whose order, uneven filling of the orbitals or slight distortion can give a site a gradient or an asymmetry that the structure's symmetry forbids. Where it makes a site's atoms differ, the largest is given. An NQR line leaves out the hyperfine field of that order, which would split it.", "The remaining notes are on the crystal's structure and ground state.", "r²SCAN can give a metal moments that are too large, or that the real one lacks, and can choose the wrong order.", "r²SCAN's large moments on V made several metals' volumes over 5% too large in our tests."], "caution": "Some of these results are doubtful; see the notes after them.", "values": {"sites": {"Ti": {"Vzz_1e21_V_per_m2": -1.66, "asymmetry": 0.0, "isotope": "49Ti", "quadrupole_coupling_size_MHz": 9.9, "highest_NQR_line_MHz": 2.12}, "Nb": {"Vzz_1e21_V_per_m2": -0.23, "asymmetry": 0.0, "Vzz_axis": "along c", "isotope": "93Nb", "quadrupole_coupling_size_MHz": 1.77, "highest_NQR_line_MHz": 0.295}, "V": {"Vzz_1e21_V_per_m2": 0.34, "asymmetry": 0.0, "isotope": "51V", "quadrupole_coupling_size_MHz": 0.429, "highest_NQR_line_MHz": 0.092}}}, "structure": {"origin_choice": 2, "cell": {"a": 3.266, "c": 9.347}, "sites": [["Ti", "2c", 0.25, 0.25, 0.2373], ["Nb", "2c", 0.25, 0.25, 0.5826], ["V", "2c", 0.25, 0.25, 0.9327]], "relaxed_in": "r²SCAN", "starting_structure": "a calculated one from the Alexandria database"}, "ground_state": {"method": "r²SCAN", "program": "dft", "energy_above_hull_meV_per_atom": 68, "magnetic_order": "antiferromagnetic"}, "notes_on_the_results": {"notes": ["By Löwdin's projections, Nb's d orbitals hold 4.55 electrons, and dxy + dx²−y² − (dxz + dyz)/2 − dz² is +0.02, with z along the axis of Vzz. These counts move charge from anions to cations, so they compare only between sites with like neighbours, and to about 0.03 electron. A positive imbalance makes Vzz more positive, but uneven p orbitals, which aren't counted, often outweigh it.", "At Ti and V, a coarser mesh of k-points may change the gradient by up to a quarter, or by 0.04 × 10²¹ V/m² where it is small."]}, "run_times": {"this_property": ["r²SCAN single point with electric field gradients, 2 runs (6 atoms, spin-polarised): 29 s (1,960 k-points) and 3.2 min (3,888 k-points) on 16 vCPUs.", "r²SCAN single point (6 atoms, 864 k-points, spin-polarised): 1.9 min on 4 vCPUs (Intel Xeon).", "Together these used 66 vCPU-minutes."]}}